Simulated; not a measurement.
{"formula": "In2Ti2O7", "space_group": "C2/m", "property": "point defect", "of": {"defect": "interstitial Ti"}, "method": {"name": "r²SCAN supercell at one k-point, searched from several starting structures in PBEsol, corrected for its size, and set against HSE06's band edges", "program": "VASP 6.6.1, with our DFT code for the band edges and the permittivity, and pydefect 0.10.1 for the correction"}, "notes": ["Charges from +4 to −2 were calculated, in a supercell of 66 atoms whose images lie 10.4 Å apart. There, at one mean-value k-point, away from Γ, VASP relaxed 20 defect structures with PBEsol, and then, with r²SCAN, the best at each charge that the defect held. A relaxation stops, often at its first step in the second functional, once it is predicted to gain under 4 meV more in the first or 8 meV in the second, and that gain is counted. One that runs out of steps may have up to 50 meV left. The size correction (after Kumagai and Oba) uses a static permittivity of 10.6 to 18.1 by axis.", "Where Ti has a partly filled d or f shell, its levels are less sure, since r²SCAN misplaces such a shell.", "The remaining notes are on the crystal's structure and ground state.", "In a wide-gap oxide of Ti, V, Nb, Ta, Mo or W, the gap in r²SCAN is typically 0 to 15% below the measured edge of absorption, by our tests."], "caution": "Some of these results are doubtful; see the notes after them.", "values": {"host_band_gap_eV": 4.86, "stable_charges": [4, 3, 2, 1, 0], "transition_levels": [{"charges": "+4/+3", "above_valence_band_eV": 2.81, "below_conduction_band_eV": 2.05}, {"charges": "+3/+2", "above_valence_band_eV": 3.45, "below_conduction_band_eV": 1.41}, {"charges": "+2/+1", "above_valence_band_eV": 3.62, "below_conduction_band_eV": 1.24}, {"charges": "+1/0", "above_valence_band_eV": 4.12, "below_conduction_band_eV": 0.74}], "formation_energy_with_fermi_level_at_valence_band_top_eV": {"+4": -9.44, "+3": -6.63, "+2": -3.18, "+1": 0.44, "0": 4.56}, "formation_energy_with_fermi_level_in_mid_gap_eV": 0.28, "growth_for_these_energies": {"favours_the_defect": "most", "chemical_potentials_from_elements_at_0_K_eV": {"Ti": -3.85}, "in_equilibrium_with": ["the phases into which the crystal would decompose, in its place", "solid In₂O₃ from the Materials Project", "solid TiO₂ from the Materials Project", "solid InO from Alexandria"]}, "opposite_growth": {"chemical_potentials_from_elements_at_0_K_eV": {"Ti": -7.78}, "in_equilibrium_with": ["the phases into which the crystal would decompose, in its place", "O₂ gas at 1000 K and 1 bar", "solid TiO₂ from the Materials Project"], "adds_to_formation_energy_eV": 3.93}, "unpaired_electrons": {"+4": 0, "+3": 1, "+2": 0, "+1": 1, "0": 2}, "capture_of_a_carrier": {"charge_before": 3, "captures": "hole", "zero_phonon_line_eV": 2.81, "relaxation_energy_eV": 1.08, "mean_phonon_energy_meV": 68, "huang_rhys_factor": 16.0, "classical_barrier_to_nonradiative_capture_eV": 0.69, "emission_peak_if_radiative_eV": 1.72, "emission_width_at_300_K_eV": 0.69}}, "structure": {"cell": {"a": 6.493, "b": 9.064, "c": 5.208, "beta": 100.72}, "sites": [["In", "4g", 0, 0.3117, 0], ["Ti", "4i", 0.2501, 0, 0.3994], ["O", "2c", 0, 0, 0.5], ["O", "4i", 0.429, 0, 0.7271], ["O", "8j", 0.2322, 0.1699, 0.2062]], "relaxed_in": "r²SCAN", "starting_structure": "a calculated one, made by putting other elements into a structure from the Materials Project or the Crystallography Open Database and relaxing it with the learned potential PET-OMat"}, "ground_state": {"method": "r²SCAN", "program": "our DFT code", "energy_above_hull_meV_per_atom": 33, "magnetic_order": "none"}, "notes_on_the_results": {"notes": ["Aligned by the mean electrostatic potential, HSE06's valence-band top lies 0.67 eV below r²SCAN's, and its conduction-band bottom 0.39 eV above r²SCAN's, whose gap is 3.80 eV with the supercell's settings. Unless it is said below, a deep level stays put while those edges move, so its depth changes by that edge's shift.", "No negative state was found to be stable in the gap (though the crossing (0/−1) lies only 0.16 eV inside the conduction band).", "At a charge of +4, it has 5 O at 1.89 to 1.97 Å. At a charge of +3, with one unpaired electron and 71% of the atoms' spin on one Ti, it has 5 O at 1.93 to 2.07 Å. At a charge of +2, it has 5 O at 1.92 to 2.17 Å, and one In atom has moved 0.9 Å away from it. At a charge of +1, with one unpaired electron and 64% of the atoms' spin on one Ti, it has 5 O at 1.94 to 2.20 Å, and one In atom has moved 0.9 Å away from it. At a charge of 0, with two unpaired electrons and 53% of the atoms' spin on one Ti, it has 5 O at 2.00 to 2.23 Å, and one In atom has moved 0.8 Å away from it.", "These energies put the crystal 33 meV per atom above its competing phases of other formulas, so it is taken as level with them, which narrows the chemical potentials' range or fixes them. From its element at 0 K, whatever else that would form, it costs 3.85 eV less.", "At a charge of +3 the defect can capture a hole from the valence-band top, which frees 2.81 eV. The atoms then move, by 2.1 amu^½ Å in mass-weighted distance, and give 1.08 eV to phonons, so the emission peaks at 1.72 eV. Of that relaxation, 0.40 eV is the correction for the cell's size, mostly for the ions' polarisation beyond it. The motion and its forces are only those within the cell. By the forces that set off that motion, the phonons' mean energy is 68 meV, and so the Huang–Rhys factor is 16. That makes the band 0.64 eV wide at half its height in the cold, and 0.69 eV at 300 K. The two states' parabolas cross 0.69 eV up, which is the classical barrier to capture without light. Any error in HSE06's gap passes into these energies. Stiff modes rule the phonons' mean energy, so the Huang–Rhys factor is a lower bound. This isn't the light of a transition within Ti's own d or f shells, which wasn't calculated. The hole is taken from its band's edge, though by this method it first traps itself in this crystal, by 0.47 eV, which would lower the zero-phonon line by as much. In our tests in GaN, this method's emission peaks were 0.15 to 0.9 eV too low.", "These numbers aren't settled, and are only for information. With the Fermi level at the valence-band top, the formation energy came out at 9.58 eV at a charge of −1.", "O₂ is taken as no richer than at 1000 K and 1 bar, and all else is at 0 K. With the Fermi level less than 2.36 eV above the valence-band top its energy is below zero, so it would form until it had pushed the Fermi level back.", "The size correction reaches 2.8 eV, so the energy at a charge of +4 and +3 is less sure. The charge +2 is stable by only 0.08 eV, which is within this method's error, so it may not be stable at all. Each charge's spin was chosen at a k-point that splits degenerate levels, and in PBEsol unless another came close there, so a higher one may be the true one. Only its likeliest places were calculated, so a lower one may have been missed. Only the nearest neighbours are listed, so longer bonds may be left out. In such a compound of Ti, HSE06's gap may be too wide as well as too narrow, and the levels' depths err with it. The edges' error also passes into the formation energies of charged states, and of those with a shallow or localised carrier."], "on_the_method": {"known_error": "This sort of defect wasn't checked systematically, but donors' levels deeper than 0.1 eV were 0.4 eV from measured ones on average, and anion vacancies' 0.6 eV; formation energies were 0.5 eV off for Schottky and Frenkel pairs, nearly all in halides, and a like calculation of neutral oxygen vacancies was 0.8 eV off."}}, "run_times": {"this_property": ["Our DFT code, r²SCAN single point (11 atoms, 64 k-points): 7 s on 4 vCPUs (AMD EPYC).", "Our DFT code, HSE06 single point with band energies (11 atoms, 36 k-points, bands at 5 k-points): 35 s on 16 vCPUs (AMD EPYC).", "Our DFT code, r²SCAN single point with band energies (11 atoms, 144 k-points, bands at 4 k-points): 9 s on 4 vCPUs (AMD EPYC).", "Our DFT code, r²SCAN DFPT Γ-point phonons, permittivity and Born charges with their ground state (11 atoms, 64 k-points, further k-points of its own for the field's response): 20 s on 16 vCPUs (AMD EPYC).", "pydefect, finite-size charge corrections, 24 runs: 1 to 4 s each on 4 vCPUs (AMD EPYC), summing to 56 s.", "Its runs, timed or not, include those on the perfect crystal, and any on an element, but not those behind its hull of competing phases."]}}